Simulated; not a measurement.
{"formula": "Sc3Pd2Zn7", "space_group": "R-3m", "property": "plasma frequency and Fermi velocity", "method": {"name": "r²SCAN", "program": "The DFT code and BoltzTraP2 26.3.1", "known_error": "In our tests on 28 metals, its plasma frequencies missed the measured ones by 13% in the median and were mostly too high, most of all in the magnets Fe and FeSn, at 1.7 and 2.6 times the measured."}, "notes": ["BoltzTraP2 interpolated the bands from 2128 irreducible k-points. The sums over the Fermi surface are at 300 K, without spin–orbit coupling. The plasma frequency is Drude's, unscreened. All electrons are taken to have one mean free path λ, which isn't calculated. Correlations that make electrons heavier are left out."], "values": {"plasma_frequency_eV": 4.2, "rms_fermi_velocity_1e5_m_per_s": 4.14, "resistivity_times_mean_free_path_1e-16_ohm_m2": 12.8, "lowest_plasma_frequency_eV": 4.12, "highest_plasma_frequency_eV": 4.35, "resistivity_times_mean_free_path_along_best_axis_1e-16_ohm_m2": 12.7, "resistivity_times_mean_free_path_along_worst_axis_1e-16_ohm_m2": 12.9}, "structure": {"cell": {"a": 5.16, "c": 25.393}, "sites": [["Sc", "3a", 0, 0, 0], ["Sc", "6c", 0, 0, 0.1453], ["Pd", "6c", 0, 0, 0.3344], ["Zn", "3b", 0, 0, 0.5], ["Zn", "18h", 0.1643, 0.8357, 0.2493]], "relaxed_in": "r²SCAN", "starting_structure": "a calculated one from the Alexandria database"}, "ground_state": {"method": "r²SCAN", "program": "dft", "energy_above_hull_meV_per_atom": 54, "magnetic_order": "none"}, "notes_on_the_results": {"notes": ["The plasma frequency is 4.12 eV in the ab plane and 4.35 along c, with a root mean square of 4.20. On their own k-mesh, these sums have 0.64 states per eV and atom at the Fermi level.", "The resistivity times λ is 12.9 × 10⁻¹⁶ Ω m² in the ab plane and 12.7 along c, with a harmonic mean of 12.8."]}, "run_times": {"this_property": ["r²SCAN single point with band energies (12 atoms, 256 k-points, bands at 48 k-points): 18 s on 4 vCPUs (AMD EPYC).", "r²SCAN single point with band energies, 9 runs (12 atoms, 256 k-points): from 11 s (bands at 132 k-points) to 70 s (bands at 320 k-points) on 16 vCPUs (AMD EPYC), summing to 4.1 min.", "BoltzTraP2, band interpolation and Boltzmann transport, 5 runs (12 atoms): from 4 s (10 bands, 48 irreducible k-points) to 35 s (10 bands, 2,128 irreducible k-points) on 4 vCPUs (AMD EPYC), summing to 57 s.", "Together these used 71 vCPU-minutes."]}}